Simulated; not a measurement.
{"material": "amorphous SiO₂/largely crystalline HfO₂ with an oxide layer of 50% La and 50% Lu, at 10.9×10¹⁴ cations/cm²", "family": "thinner and thicker dipole layers between amorphous silica and largely crystalline hafnia", "design": {"dopant": "La", "codopant": "Lu", "share": 50, "cations": 12}, "added_cations_1e14_per_cm2": {"La": 5.44, "Lu": 5.44}, "method": "Learned potentials made this structure. NEP89 quenched the two films, and PET-MAD relaxed them, and then, with every mass set to 25 u, melted the middle of the stack at 5000 K, held it at 3200 K for 4.5 ps, cooled it to 1400 K in 9 ps and then to 100 K, and relaxed it. r²SCAN at 500 eV (PAW, Γ point, dipole correction) then relaxed it for up to 12 steps, towards 0.12 eV/Å. Atoms tagged 0 stayed where the potentials put them, and those tagged 2 moved as one body. The undoped stacks' and crystalline oxides' values were calculated beforehand in the DFT code, with the same PAW files. A threshold shift is the vacuum step of a blank, which is the same stack with a layer of HfO₂, less this stack's. The blank's layer has as many cations as this one. What HSE06 adds to the blank is taken from a blank with eight. No cell was tested for whether bonds still join the silica to the hafnia.", "check_against_measurements": "At this dose the method failed its check. With La, Al and Y, mean shifts from the blank were 0.37 V off, where predicting no shift gives 0.29, though the three came out in the measured order. From the stack with no layer, which wasn't the check's zero, they were 0.20 V off. The measured values were interpolated or scaled from other doses, and the other elements and quantities are unchecked at this one. Measured with La alone, in other stacks: −55 mV for each 10¹⁴/cm² (Suarez-Segovia et al., IEEE Electron Device Letters), and −0.35 V from a cap of unknown dose (Sato et al., VLSI Symposium 2008). No measured shift was compared for Lu.", "limits": "There is no silicon channel, gate metal or fixed charge, and the layer was put at the interface by hand. The potentials have no explicit long-range electrostatics. PET-MAD's energies favour large dipoles more than r²SCAN's do, so it probably exaggerates differences between layers. The slab's free faces can set its gap. The melt's height is fixed by an assumed volume for each oxide, which the added thickness mostly repeats.", "note": "This is one small glass. Its step scatters from glass to glass by 0.6 to 1.2 V, depending on the layer, so only the mean of many is a prediction. A state's shares are as the DFT code divides it among the atoms, and another division would give other shares.", "zero_of_the_shifts": "The blank only adds HfO₂ to HfO₂, which should shift nothing, yet its vacuum step lies 0.41 ± 0.05 V from that of the stack with no layer, for an unknown cause. So the zero of these shifts is unsure by about that much, and those from the blank were mostly more negative than the measured ones.", "threshold_shift_of_all_cells_V": {"mean": -0.626, "standard_error": 0.07, "cells": 127, "mean_from_the_stack_with_no_layer": -0.213}, "r2SCAN": {"vacuum_step_hafnia_less_silica_eV": -1.806, "slab_gap_eV": 3.571, "highest_filled_state_shares": {"O": 0.89, "Si": 0.0, "Hf": 0.02, "La": 0.02, "Lu": 0.07}, "lowest_empty_state_shares": {"O": 0.4, "Si": 0.0, "Hf": 0.59, "La": 0.0, "Lu": 0.01}, "threshold_shift_V": 0.255, "largest_force_left_eV_per_angstrom": 0.108, "dopants": {"La": {"effective_coordination_number": 5.76, "oxygen_bond_angstrom": 2.445, "share_of_its_oxygens_on_Si": 0.34, "share_of_its_oxygens_on_Hf": 0.69}, "Lu": {"effective_coordination_number": 4.89, "oxygen_bond_angstrom": 2.179, "share_of_its_oxygens_on_Si": 0.28, "share_of_its_oxygens_on_Hf": 0.66}}, "Si_O_Si_bridges": 41, "oxygens_on_one_Si": 14, "O_O_bonds": 0}, "structure_from_the_learned_potentials": {"cell_angstrom": [10.5, 10.5, 31.0], "elements": "O Si Si O O O Si O O O O Si O Si Si O Si Si O O O Si Si O O O O O O O O O Si O O O Si Si O O O Si O O O O Si O Si O Si O O O O Si O O Si Si O O Si Si O O Si O Si O O O Hf O O Hf O O Hf O O O Hf Hf Hf O O Hf O O Hf O O Hf O O O Hf O O O O O O Hf Hf O O O O O O O O O O O Hf Hf O O O O O O Hf Hf O O Hf O O Hf Hf Hf O O O O Hf O Hf Hf Hf O O La Lu La O Lu O O O O O Lu La O Lu O O La Lu Lu O La O O La O O O O", "tags": "110111100111101011111011101101111001010000000011000001100111110010010000122122112221122122111222111111122111211212221221112122122211222221111221111111111111111111111111111111", "positions_angstrom": [[1.728, 2.538, 9.613], [1.693, 7.961, 9.513], [0.545, 3.571, 8.973], [7.527, 4.284, 12.606], [0.004, 4.556, 10.157], [3.395, 0.073, 15.166], [3.5, 4.052, 13.038], [4.433, 6.752, 5.386], [5.133, 9.379, 5.882], [9.592, 1.897, 10.387], [4.827, 5.479, 9.599], [10.073, 6.106, 10.694], [5.206, 5.816, 19.402], [8.955, 9.348, 7.023], [4.739, 5.441, 17.814], [5.259, 4.156, 5.442], [2.937, 9.556, 11.845], [5.698, 7.836, 12.599], [1.812, 9.348, 12.951], [5.02, 4.516, 12.526], [8.733, 6.433, 9.841], [8.358, 6.497, 8.276], [7.228, 10.224, 11.614], [6.151, 6.569, 11.657], [2.432, 5.17, 13.442], [4.256, 7.725, 7.824], [0.443, 7.421, 10.39], [9.894, 5.665, 12.216], [6.817, 6.023, 8.2], [9.386, 3.513, 20.807], [2.573, 8.942, 10.385], [7.613, 0.778, 12.811], [5.759, 1.04, 9.413], [9.848, 2.943, 7.999], [9.446, 10.3, 8.237], [3.008, 0.652, 11.417], [4.066, 5.213, 5.82], [3.018, 2.068, 10.588], [5.896, 3.523, 7.852], [5.955, 1.586, 5.927], [10.474, 4.151, 5.709], [6.244, 3.152, 6.307], [1.408, 8.662, 8.06], [2.59, 8.597, 5.819], [10.284, 9.016, 6.097], [8.441, 7.936, 7.597], [6.344, 4.961, 11.706], [8.437, 10.078, 10.569], [6.064, 0.06, 6.541], [7.864, 3.404, 6.12], [1.165, 8.214, 6.527], [2.559, 4.74, 5.373], [1.379, 4.453, 7.876], [7.333, 1.479, 9.118], [4.46, 2.021, 9.741], [1.242, 4.994, 6.324], [0.971, 6.608, 6.356], [2.485, 6.558, 9.344], [7.69, 0.522, 14.456], [8.809, 0.771, 9.5], [5.874, 7.355, 14.151], [6.819, 4.253, 10.29], [9.262, 3.897, 6.784], [3.867, 6.323, 8.613], [6.966, 8.808, 12.303], [5.434, 0.229, 8.04], [4.122, 8.143, 6.225], [5.894, 0.163, 10.787], [6.134, 4.733, 8.914], [9.126, 5.378, 7.426], [7.634, 10.082, 6.383], [3.843, 5.244, 7.419], [1.393, 4.504, 17.908], [5.549, 7.724, 23.811], [5.548, 10.448, 23.617], [0.37, 7.556, 20.11], [9.048, 7.724, 23.809], [7.3, 5.238, 25.572], [1.438, 9.784, 17.738], [3.785, 0.829, 21.745], [9.051, 10.447, 23.618], [0.298, 2.797, 25.622], [9.048, 3.945, 25.199], [0.199, 2.193, 19.928], [7.878, 7.568, 14.987], [3.798, 5.239, 25.572], [9.047, 2.474, 23.809], [9.086, 10.322, 21.583], [3.798, 8.047, 25.624], [7.298, 2.796, 25.627], [8.833, 5.319, 21.484], [10.438, 3.061, 18.112], [7.656, 7.422, 16.933], [9.05, 9.194, 25.201], [0.299, 8.046, 25.624], [0.299, 10.489, 25.575], [1.655, 3.639, 20.079], [2.269, 5.132, 21.393], [10.342, 8.864, 18.671], [10.194, 3.277, 13.956], [6.453, 10.176, 17.466], [7.646, 9.182, 21.024], [0.036, 8.932, 21.545], [0.298, 5.239, 25.572], [2.049, 3.944, 25.199], [10.16, 2.404, 15.8], [1.936, 6.177, 19.598], [9.749, 7.979, 14.471], [7.298, 10.487, 25.574], [7.26, 3.286, 18.669], [8.286, 5.593, 15.08], [9.05, 5.198, 23.615], [3.739, 6.522, 21.882], [2.049, 10.447, 23.617], [5.549, 5.198, 23.616], [5.549, 2.473, 23.812], [3.391, 9.373, 18.031], [5.549, 3.945, 25.199], [7.298, 6.609, 24.099], [0.332, 6.102, 21.851], [7.416, 1.138, 22.046], [0.304, 1.202, 21.881], [2.049, 2.473, 23.81], [9.0, 0.977, 19.835], [3.799, 2.797, 25.625], [3.798, 1.358, 24.1], [7.526, 2.445, 20.397], [7.299, 8.046, 25.626], [2.048, 5.198, 23.616], [2.049, 9.194, 25.2], [2.182, 8.611, 20.182], [0.183, 5.732, 17.052], [0.298, 6.608, 24.098], [5.55, 9.195, 25.201], [0.297, 1.358, 24.099], [2.048, 7.725, 23.808], [3.798, 10.488, 25.575], [6.653, 1.596, 15.112], [1.459, 3.53, 16.092], [3.762, 7.801, 19.248], [5.263, 8.655, 20.062], [7.298, 1.359, 24.101], [3.798, 6.609, 24.098], [5.488, 5.435, 21.425], [3.99, 4.02, 21.303], [5.892, 4.862, 16.862], [0.412, 5.712, 14.465], [9.404, 3.421, 11.985], [4.754, 9.161, 15.961], [0.965, 0.805, 16.409], [3.096, 2.006, 15.793], [7.205, 9.559, 14.895], [4.322, 8.691, 12.315], [1.427, 8.588, 16.234], [7.222, 6.487, 21.988], [9.287, 0.706, 14.862], [6.503, 1.747, 17.333], [7.616, 8.842, 18.728], [4.431, 1.952, 17.389], [1.932, 10.277, 21.454], [6.989, 4.084, 21.396], [5.937, 1.282, 19.853], [6.49, 3.97, 14.711], [5.718, 10.26, 21.411], [0.64, 9.625, 14.639], [1.682, 0.855, 19.463], [3.81, 2.246, 19.641], [4.014, 3.21, 14.342], [8.38, 3.075, 16.289], [8.368, 5.136, 17.543], [3.459, 4.437, 17.946], [4.238, 6.946, 17.4], [2.976, 3.185, 11.761], [9.139, 6.391, 19.793]]}, "structure_after_r2SCAN": {"cell_angstrom": [10.5, 10.5, 31.0], "elements": "O Si Si O O O Si O O O O Si O Si Si O Si Si O O O Si Si O O O O O O O O O Si O O O Si Si O O O Si O O O O Si O Si O Si O O O O Si O O Si Si O O Si Si O O Si O Si O O O Hf O O Hf O O Hf O O O Hf Hf Hf O O Hf O O Hf O O Hf O O O Hf O O O O O O Hf Hf O O O O O O O O O O O Hf Hf O O O O O O Hf Hf O O Hf O O Hf Hf Hf O O O O Hf O Hf Hf Hf O O La Lu La O Lu O O O O O Lu La O Lu O O La Lu Lu O La O O La O O O O", "tags": "110111100111101011111011101101111001010000000011000001100111110010010000122122112221122122111222111111122111211212221221112122122211222221111221111111111111111111111111111111", "positions_angstrom": [[1.719, 2.527, 9.581], [1.713, 7.978, 9.507], [0.545, 3.571, 8.973], [7.482, 4.392, 12.59], [0.02, 4.588, 10.139], [3.3, 0.238, 14.935], [3.458, 4.172, 12.916], [4.433, 6.752, 5.386], [5.133, 9.379, 5.882], [9.597, 1.93, 10.345], [4.822, 5.465, 9.595], [10.087, 6.136, 10.666], [5.147, 6.135, 19.19], [8.955, 9.348, 7.023], [4.647, 5.726, 17.631], [5.259, 4.156, 5.442], [2.927, 9.598, 11.808], [5.692, 7.887, 12.516], [1.771, 9.339, 12.872], [4.981, 4.622, 12.429], [8.738, 6.447, 9.834], [8.358, 6.497, 8.276], [7.24, 10.274, 11.595], [6.148, 6.652, 11.536], [2.396, 5.304, 13.276], [4.256, 7.725, 7.824], [0.453, 7.454, 10.378], [9.859, 5.708, 12.181], [6.817, 6.023, 8.2], [9.207, 3.871, 20.575], [2.615, 8.971, 10.343], [7.609, 0.853, 12.774], [5.763, 1.06, 9.396], [9.848, 2.943, 7.999], [9.446, 10.3, 8.237], [2.991, 0.692, 11.392], [4.066, 5.213, 5.82], [3.015, 2.091, 10.544], [5.896, 3.523, 7.852], [5.955, 1.586, 5.927], [10.474, 4.151, 5.709], [6.244, 3.152, 6.307], [1.408, 8.662, 8.06], [2.59, 8.597, 5.819], [10.284, 9.016, 6.097], [8.441, 7.936, 7.597], [6.326, 5.044, 11.646], [8.461, 10.116, 10.571], [6.064, 0.06, 6.541], [7.864, 3.404, 6.12], [1.165, 8.214, 6.527], [2.559, 4.74, 5.373], [1.379, 4.453, 7.876], [7.34, 1.488, 9.091], [4.464, 2.041, 9.711], [1.242, 4.994, 6.324], [0.971, 6.608, 6.356], [2.49, 6.564, 9.35], [7.619, 0.608, 14.42], [8.819, 0.791, 9.479], [5.857, 7.363, 14.049], [6.835, 4.259, 10.28], [9.262, 3.897, 6.784], [3.867, 6.323, 8.613], [6.981, 8.852, 12.281], [5.434, 0.229, 8.04], [4.122, 8.143, 6.225], [5.903, 0.202, 10.776], [6.134, 4.733, 8.914], [9.126, 5.378, 7.426], [7.634, 10.082, 6.383], [3.843, 5.244, 7.419], [1.304, 4.732, 17.731], [5.362, 8.076, 23.605], [5.36, 10.799, 23.411], [0.194, 7.866, 19.912], [8.861, 8.075, 23.603], [7.113, 5.589, 25.366], [1.341, 10.021, 17.677], [3.605, 1.168, 21.559], [8.864, 10.798, 23.412], [0.11, 3.148, 25.416], [8.861, 4.296, 24.993], [0.029, 2.512, 19.752], [7.85, 7.656, 14.833], [3.61, 5.59, 25.366], [8.859, 2.825, 23.603], [8.91, 10.643, 21.377], [3.61, 8.398, 25.418], [7.111, 3.148, 25.422], [8.644, 5.664, 21.285], [10.306, 3.306, 17.909], [7.576, 7.545, 16.77], [8.862, 9.545, 24.995], [0.112, 8.397, 25.418], [0.112, 10.84, 25.369], [1.464, 3.98, 19.906], [2.104, 5.467, 21.207], [10.097, 9.174, 18.507], [10.14, 3.332, 13.865], [6.304, 10.285, 17.37], [7.472, 9.51, 20.844], [-0.112, 9.261, 21.345], [0.11, 5.59, 25.366], [1.862, 4.295, 24.993], [10.052, 2.548, 15.713], [1.828, 6.536, 19.454], [9.723, 8.103, 14.349], [7.111, 10.838, 25.368], [7.068, 3.545, 18.494], [8.298, 5.7, 14.974], [8.863, 5.549, 23.409], [3.548, 6.873, 21.7], [1.862, 10.798, 23.411], [5.362, 5.55, 23.41], [5.362, 2.824, 23.606], [3.34, 9.67, 17.816], [5.362, 4.296, 24.993], [7.111, 6.96, 23.893], [0.145, 6.454, 21.651], [7.245, 1.469, 21.855], [0.137, 1.536, 21.692], [1.862, 2.824, 23.604], [8.83, 1.321, 19.658], [3.611, 3.148, 25.419], [3.611, 1.709, 23.894], [7.357, 2.791, 20.237], [7.112, 8.397, 25.42], [1.86, 5.549, 23.41], [1.862, 9.545, 24.994], [1.933, 9.027, 19.772], [0.117, 5.999, 16.96], [0.11, 6.96, 23.892], [5.362, 9.546, 24.995], [0.11, 1.709, 23.893], [1.861, 8.076, 23.602], [3.611, 10.839, 25.37], [6.537, 1.651, 15.044], [1.372, 3.763, 15.948], [3.583, 8.098, 19.026], [5.01, 8.873, 20.022], [7.11, 1.71, 23.895], [3.611, 6.96, 23.892], [5.32, 5.829, 21.213], [3.832, 4.397, 21.087], [5.782, 5.138, 16.673], [0.387, 5.839, 14.366], [9.339, 3.482, 11.923], [4.674, 9.32, 15.75], [0.927, 1.022, 16.312], [2.97, 2.137, 15.649], [7.134, 9.634, 14.814], [4.327, 8.767, 12.29], [1.32, 8.794, 16.202], [7.052, 6.851, 21.792], [9.199, 0.796, 14.876], [6.368, 1.855, 17.275], [7.53, 8.936, 18.562], [4.309, 2.18, 17.229], [1.765, 10.6, 21.237], [6.814, 4.452, 21.201], [5.776, 1.58, 19.664], [6.383, 4.051, 14.634], [5.542, 10.565, 21.198], [0.589, 9.761, 14.543], [1.539, 1.203, 19.297], [3.662, 2.588, 19.466], [3.943, 3.352, 14.241], [8.254, 3.187, 16.158], [8.277, 5.3, 17.381], [3.368, 4.727, 17.839], [4.105, 7.209, 17.198], [2.964, 3.239, 11.683], [8.939, 6.736, 19.597]]}, "run_times": ["melt and quench of 2 cells with the learned potential PET-MAD, 64 runs (174 atoms): 2,757 to 5,370 s each on 4 vCPUs (AMD EPYC, Intel Xeon).", "r²SCAN relaxation, 128 runs (174 atoms): 119 to 1,285 s each on 16 vCPUs (AMD EPYC, Intel Xeon).", "HSE06 single point, 3 runs (174 atoms): 583 to 1,109 s each on 16 vCPUs (AMD EPYC, Intel Xeon)."]}